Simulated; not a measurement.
{"formula": "MgPt5Sb", "space_group": "P4/mmm", "property": "Mössbauer parameters", "of": {"nucleus": "121Sb"}, "method": {"name": "r²SCAN", "program": "dft", "known_error": "In our tests its isomer shifts missed 16 measured ones by 0.5 mm/s on average, and its quadrupole couplings missed 83 measured ones of various elements, three of them Sb's, by 10% in the median."}, "notes": ["The parameters are for atoms at rest. Velocities are for the γ ray of 37.13 keV. The coupling is eQVzz, for the ground level's tabulated quadrupole moment Q of −543 mb (Stone, IAEA, INDC(NDS)-0833, 2021).", "The isomer shift is against InSb, from the density at the nucleus by a straight line that is fitted to the measured shifts of 16 sites. In our tests that line put InSb itself at +0.47 mm/s, and not at zero. How well it ranks similar crystals hasn't been tested.", "Spin–orbit coupling is left out, which can move the gradients at and beside Pt and Sb. In our tests it moved some heavy elements' by next to nothing, and Bi's in Bi₂Se₃ by over half."], "caution": "Some of these results are doubtful; see the notes after them.", "values": {"sites": {"Sb": {"isomer_shift_mm_per_s": 2.5, "quadrupole_coupling_mm_per_s": 0.29, "Vzz_1e21_V_per_m2": -0.66, "asymmetry": 0, "Vzz_axis": "along c"}}}, "structure": {"cell": {"a": 3.955, "c": 7.584}, "sites": [["Mg", "1a", 0, 0, 0], ["Pt", "1c", 0.5, 0.5, 0], ["Pt", "4i", 0, 0.5, 0.2595], ["Sb", "1d", 0.5, 0.5, 0.5]], "relaxed_in": "r²SCAN", "starting_structure": "a calculated one from the Alexandria database"}, "ground_state": {"method": "r²SCAN", "program": "dft", "energy_above_hull_meV_per_atom": 0, "magnetic_order": "none"}, "notes_on_the_results": {"notes": ["At Sb, a coarser mesh of k-points changes the quadrupole coupling by 0.04 mm/s.", "By Löwdin's projections, Sb's valence shell holds 1.58 s and 3.37 p electrons, of which the p orbital along the axis of Vzz holds 1.12 electrons, and the two across it 1.12 each on average. These counts move charge from anions to cations, so they compare only between sites with like neighbours, and to about 0.03 electron. In our tests an imbalance of under 0.2 electron followed the gradient poorly. In a few test crystals an s electron was worth about −19 mm/s of shift, and a p electron +1."]}, "run_times": {"this_property": ["r²SCAN single point with electric field gradients (7 atoms, 3,388 k-points): 13 s on 16 vCPUs (AMD EPYC).", "r²SCAN single point with electric field gradients (7 atoms, 1,536 k-points): 29 s on 4 vCPUs (AMD EPYC).", "r²SCAN single point (7 atoms, 810 k-points): 18 s on 4 vCPUs (AMD EPYC).", "Together these used 6.6 vCPU-minutes."]}}